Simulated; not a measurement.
{"series": "H replaced by I, on Si₀.₅Ge₀.₅(100)-(2×1), with one H on each dimer atom", "what_changes": "the coverage", "about": "These values are gathered from the members' own records, and the series may have further members that aren't given here. A pair of members is compared in the methods that have both. The methods disagree on it if two put it in opposite orders, each by more than any stated margin, and it's otherwise too close to tell if one is within that margin. Signs are counted likewise. A percentage is null where the mean size is within the margin. Agreement between methods doesn't show that they're right.", "quantities": [{"quantity": "the mean energy of H(surface) + HI(g) → I(surface) + H₂(g), in eV", "methods_and_checks": ["r²SCAN+rVV10, on the lowest structures that a search on learned potentials and DFT's relaxations found. A mean or a change counts from the starting surface. RPBE, rev-vdW-DF2 and HSE06 are single points on the r²SCAN+rVV10 structures and lattice, and of those only rev-vdW-DF2 has dispersion. The cell keeps the untreated lattice, so a modified layer can be strained. Energies have no zero-point, thermal or spin–orbit terms, and none is a barrier. Against measurements, r²SCAN+rVV10 overbound atoms on metals by a mean 12% of their bonds (28% for halogens), where RPBE erred by 5%, and its shifts of levels were off by 38%. Both missed our marks. No binding energy was checked on a semiconductor."], "members": [{"member": "0.8 per nm², or 1/8 for each (1×1) cell of the unreconstructed face", "note": "The added atoms lie on the surface, and break none of its back bonds.", "r²SCAN+rVV10": -1.01, "RPBE": -0.77, "rev-vdW-DF2": -1.03, "HSE06": -0.79}, {"member": "1.6 per nm², or 1/4 for each (1×1) cell of the unreconstructed face", "note": "The added atoms lie on the surface, and break none of its back bonds.", "r²SCAN+rVV10": -1.0, "RPBE": -0.76, "rev-vdW-DF2": -1.02, "HSE06": -0.78}, {"member": "3.3 per nm², or 1/2 for each (1×1) cell of the unreconstructed face", "note": "The added atoms lie on the surface, and break none of its back bonds.", "r²SCAN+rVV10": -0.99, "RPBE": -0.73, "rev-vdW-DF2": -1.01, "HSE06": -0.75}, {"member": "4.9 per nm², or 3/4 for each (1×1) cell of the unreconstructed face", "note": "The added atoms lie on the surface, and break none of its back bonds.", "r²SCAN+rVV10": -0.93, "RPBE": -0.61, "rev-vdW-DF2": -0.94, "HSE06": -0.67}, {"member": "6.5 per nm², or 1 for each (1×1) cell of the unreconstructed face", "note": "The added atoms lie on the surface, and break none of its back bonds.", "r²SCAN+rVV10": -0.85, "RPBE": -0.46, "rev-vdW-DF2": -0.86, "HSE06": -0.56}], "agreement": {"margin": 0.03, "all methods": {"on_each_member's_sign": {"agree": 5, "disagree": 0}, "on_each_pair's_order": {"agree": 7, "disagree": 0, "too_close_to_tell": 3}}, "RPBE against r²SCAN+rVV10": {"on_each_member's_sign": {"agree": 5, "disagree": 0}, "on_each_pair's_order": {"agree": 7, "disagree": 0, "too_close_to_tell": 3}, "mean_difference": 0.29, "mean_absolute_difference_as_percent_of_the_mean_size": 30.3, "mean_absolute_difference_in_changes_between_members_as_percent_of_their_mean_size": 97.4}, "rev-vdW-DF2 against r²SCAN+rVV10": {"on_each_member's_sign": {"agree": 5, "disagree": 0}, "on_each_pair's_order": {"agree": 7, "disagree": 0, "too_close_to_tell": 3}, "mean_difference": -0.016, "mean_absolute_difference_as_percent_of_the_mean_size": 1.7, "mean_absolute_difference_in_changes_between_members_as_percent_of_their_mean_size": 7.7}, "HSE06 against r²SCAN+rVV10": {"on_each_member's_sign": {"agree": 5, "disagree": 0}, "on_each_pair's_order": {"agree": 7, "disagree": 0, "too_close_to_tell": 3}, "mean_difference": 0.246, "mean_absolute_difference_as_percent_of_the_mean_size": 25.7, "mean_absolute_difference_in_changes_between_members_as_percent_of_their_mean_size": 46.2}}}, {"quantity": "the rise of the vacuum level over the slab's inside, in eV", "methods_and_checks": ["r²SCAN+rVV10, on the lowest structures that a search on learned potentials and DFT's relaxations found. A mean or a change counts from the starting surface. RPBE, rev-vdW-DF2 and HSE06 are single points on the r²SCAN+rVV10 structures and lattice, and of those only rev-vdW-DF2 has dispersion. The cell keeps the untreated lattice, so a modified layer can be strained. Energies have no zero-point, thermal or spin–orbit terms, and none is a barrier. Against measurements, r²SCAN+rVV10 overbound atoms on metals by a mean 12% of their bonds (28% for halogens), where RPBE erred by 5%, and its shifts of levels were off by 38%. Both missed our marks. No binding energy was checked on a semiconductor."], "members": [{"member": "0.8 per nm², or 1/8 for each (1×1) cell of the unreconstructed face", "r²SCAN+rVV10": 0.3, "RPBE": 0.28, "rev-vdW-DF2": 0.28, "HSE06": 0.31}, {"member": "1.6 per nm², or 1/4 for each (1×1) cell of the unreconstructed face", "r²SCAN+rVV10": 0.53, "RPBE": 0.5, "rev-vdW-DF2": 0.49, "HSE06": 0.56}, {"member": "3.3 per nm², or 1/2 for each (1×1) cell of the unreconstructed face", "r²SCAN+rVV10": 0.8, "RPBE": 0.75, "rev-vdW-DF2": 0.73, "HSE06": 0.84}, {"member": "4.9 per nm², or 3/4 for each (1×1) cell of the unreconstructed face", "r²SCAN+rVV10": 0.75, "RPBE": 0.66, "rev-vdW-DF2": 0.67, "HSE06": 0.79}, {"member": "6.5 per nm², or 1 for each (1×1) cell of the unreconstructed face", "r²SCAN+rVV10": 0.72, "RPBE": 0.61, "rev-vdW-DF2": 0.63, "HSE06": 0.77}], "agreement": {"margin": 0.03, "all methods": {"on_each_member's_sign": {"agree": 5, "disagree": 0}, "on_each_pair's_order": {"agree": 9, "disagree": 0, "too_close_to_tell": 1}}, "RPBE against r²SCAN+rVV10": {"on_each_member's_sign": {"agree": 5, "disagree": 0}, "on_each_pair's_order": {"agree": 9, "disagree": 0, "too_close_to_tell": 1}, "mean_difference": -0.06, "mean_absolute_difference_as_percent_of_the_mean_size": 9.7, "mean_absolute_difference_in_changes_between_members_as_percent_of_their_mean_size": 19.7}, "rev-vdW-DF2 against r²SCAN+rVV10": {"on_each_member's_sign": {"agree": 5, "disagree": 0}, "on_each_pair's_order": {"agree": 9, "disagree": 0, "too_close_to_tell": 1}, "mean_difference": -0.06, "mean_absolute_difference_as_percent_of_the_mean_size": 9.7, "mean_absolute_difference_in_changes_between_members_as_percent_of_their_mean_size": 14.8}, "HSE06 against r²SCAN+rVV10": {"on_each_member's_sign": {"agree": 5, "disagree": 0}, "on_each_pair's_order": {"agree": 9, "disagree": 0, "too_close_to_tell": 1}, "mean_difference": 0.034, "mean_absolute_difference_as_percent_of_the_mean_size": 5.5, "mean_absolute_difference_in_changes_between_members_as_percent_of_their_mean_size": 7.4}}}, {"quantity": "the energy to take off GeI(g), in eV", "methods_and_checks": ["r²SCAN+rVV10. Each value is one local removal from the lowest structure that a search found, with ligands from within 5 Å. What stays behind was only relaxed, so a value is an upper bound, and can jump by several eV between members with the atom that was within reach and how well its hole heals. All the methods share those structures, so their agreement doesn't make such a jump a trend in etching. None has been checked against a measurement. RPBE, rev-vdW-DF2 and HSE06 are single points on the r²SCAN+rVV10 structures and lattice, and of those only rev-vdW-DF2 has dispersion. The cell keeps the untreated lattice, so a modified layer can be strained. Energies have no zero-point, thermal or spin–orbit terms, and none is a barrier."], "members": [{"member": "0.8 per nm², or 1/8 for each (1×1) cell of the unreconstructed face", "note": "Bonds cut: 2 Ge–Ge and 1 Ge–Si. It had 1 of its 1 ligand already. With the rest in its lowest known form it would be 5.17 eV in r²SCAN+rVV10.", "r²SCAN+rVV10": 5.36, "RPBE": 4.02, "rev-vdW-DF2": 4.77, "HSE06": 5.1}, {"member": "1.6 per nm², or 1/4 for each (1×1) cell of the unreconstructed face", "note": "Bonds cut: 2 Ge–Ge and 1 Ge–Si. It had 1 of its 1 ligand already.", "r²SCAN+rVV10": 5.37, "RPBE": 4.02, "rev-vdW-DF2": 4.78, "HSE06": 5.09}, {"member": "3.3 per nm², or 1/2 for each (1×1) cell of the unreconstructed face", "note": "Bonds cut: 2 Ge–Ge and 1 Ge–Si. It had 1 of its 1 ligand already.", "r²SCAN+rVV10": 5.37, "RPBE": 3.96, "rev-vdW-DF2": 4.78, "HSE06": 5.05}, {"member": "4.9 per nm², or 3/4 for each (1×1) cell of the unreconstructed face", "note": "Bonds cut: 3 Ge–Si, 1 Ge–I and 1 Si–I. It had 1 of its 1 ligand, but by the net change it left 1 of those behind, and took 1 from other atoms.", "r²SCAN+rVV10": 4.89, "RPBE": 3.24, "rev-vdW-DF2": 4.22, "HSE06": 4.48}, {"member": "6.5 per nm², or 1 for each (1×1) cell of the unreconstructed face", "note": "Bonds cut: 2 Ge–Ge and 1 Ge–Si. It had 1 of its 1 ligand already.", "r²SCAN+rVV10": 4.98, "RPBE": 3.21, "rev-vdW-DF2": 4.31, "HSE06": 4.5}], "agreement": {"margin": 0.03, "all methods": {"on_each_member's_sign": {"agree": 5, "disagree": 0}, "on_each_pair's_order": {"agree": 6, "disagree": 0, "too_close_to_tell": 4}}, "RPBE against r²SCAN+rVV10": {"on_each_member's_sign": {"agree": 5, "disagree": 0}, "on_each_pair's_order": {"agree": 6, "disagree": 0, "too_close_to_tell": 4}, "mean_difference": -1.5, "mean_absolute_difference_as_percent_of_the_mean_size": 29.0, "mean_absolute_difference_in_changes_between_members_as_percent_of_their_mean_size": 85.9}, "rev-vdW-DF2 against r²SCAN+rVV10": {"on_each_member's_sign": {"agree": 5, "disagree": 0}, "on_each_pair's_order": {"agree": 7, "disagree": 0, "too_close_to_tell": 3}, "mean_difference": -0.622, "mean_absolute_difference_as_percent_of_the_mean_size": 12.0, "mean_absolute_difference_in_changes_between_members_as_percent_of_their_mean_size": 17.8}, "HSE06 against r²SCAN+rVV10": {"on_each_member's_sign": {"agree": 5, "disagree": 0}, "on_each_pair's_order": {"agree": 6, "disagree": 0, "too_close_to_tell": 4}, "mean_difference": -0.35, "mean_absolute_difference_as_percent_of_the_mean_size": 6.7, "mean_absolute_difference_in_changes_between_members_as_percent_of_their_mean_size": 42.2}}}, {"quantity": "the energy to take off SiI₄(g), in eV", "methods_and_checks": ["r²SCAN+rVV10. Each value is one local removal from the lowest structure that a search found, with ligands from within 5 Å. What stays behind was only relaxed, so a value is an upper bound, and can jump by several eV between members with the atom that was within reach and how well its hole heals. All the methods share those structures, so their agreement doesn't make such a jump a trend in etching. None has been checked against a measurement. RPBE, rev-vdW-DF2 and HSE06 are single points on the r²SCAN+rVV10 structures and lattice, and of those only rev-vdW-DF2 has dispersion. The cell keeps the untreated lattice, so a modified layer can be strained. Energies have no zero-point, thermal or spin–orbit terms, and none is a barrier."], "members": [{"member": "3.3 per nm², or 1/2 for each (1×1) cell of the unreconstructed face", "note": "Bonds cut: 3 Ge–Si, 1 Si–H and 4 Ge–I. It had none of its 4 ligands, and took 4 from other atoms. With the rest in its lowest known form it would be 5.43 eV in r²SCAN+rVV10.", "r²SCAN+rVV10": 6.03, "RPBE": 4.15, "rev-vdW-DF2": 5.46, "HSE06": 5.36}, {"member": "4.9 per nm², or 3/4 for each (1×1) cell of the unreconstructed face", "note": "Bonds cut: 3 Ge–Si and 3 Ge–I. It had 1 of its 4 ligands, and took 3 from other atoms.", "r²SCAN+rVV10": 5.09, "RPBE": 2.57, "rev-vdW-DF2": 4.21, "HSE06": 4.16}, {"member": "6.5 per nm², or 1 for each (1×1) cell of the unreconstructed face", "note": "Bonds cut: 3 Ge–Si and 3 Ge–I. It had 1 of its 4 ligands, and took 3 from other atoms.", "r²SCAN+rVV10": 4.49, "RPBE": 1.4, "rev-vdW-DF2": 3.59, "HSE06": 3.3}], "agreement": {"margin": 0.03, "all methods": {"on_each_member's_sign": {"agree": 3, "disagree": 0}, "on_each_pair's_order": {"agree": 3, "disagree": 0}}, "RPBE against r²SCAN+rVV10": {"on_each_member's_sign": {"agree": 3, "disagree": 0}, "on_each_pair's_order": {"agree": 3, "disagree": 0}, "mean_difference": -2.5, "mean_absolute_difference_as_percent_of_the_mean_size": 48.0, "mean_absolute_difference_in_changes_between_members_as_percent_of_their_mean_size": 78.6}, "rev-vdW-DF2 against r²SCAN+rVV10": {"on_each_member's_sign": {"agree": 3, "disagree": 0}, "on_each_pair's_order": {"agree": 3, "disagree": 0}, "mean_difference": -0.783, "mean_absolute_difference_as_percent_of_the_mean_size": 15.1, "mean_absolute_difference_in_changes_between_members_as_percent_of_their_mean_size": 21.4}, "HSE06 against r²SCAN+rVV10": {"on_each_member's_sign": {"agree": 3, "disagree": 0}, "on_each_pair's_order": {"agree": 3, "disagree": 0}, "mean_difference": -0.93, "mean_absolute_difference_as_percent_of_the_mean_size": 17.9, "mean_absolute_difference_in_changes_between_members_as_percent_of_their_mean_size": 33.8}}}, {"quantity": "the energy to take off SiI(g), in eV", "methods_and_checks": ["r²SCAN+rVV10. Each value is one local removal from the lowest structure that a search found, with ligands from within 5 Å. What stays behind was only relaxed, so a value is an upper bound, and can jump by several eV between members with the atom that was within reach and how well its hole heals. All the methods share those structures, so their agreement doesn't make such a jump a trend in etching. None has been checked against a measurement. RPBE, rev-vdW-DF2 and HSE06 are single points on the r²SCAN+rVV10 structures and lattice, and of those only rev-vdW-DF2 has dispersion. The cell keeps the untreated lattice, so a modified layer can be strained. Energies have no zero-point, thermal or spin–orbit terms, and none is a barrier."], "members": [{"member": "4.9 per nm², or 3/4 for each (1×1) cell of the unreconstructed face", "note": "Bonds cut: 3 Ge–Si. It had 1 of its 1 ligand already.", "r²SCAN+rVV10": 5.45, "RPBE": 3.88, "rev-vdW-DF2": 4.77, "HSE06": 5.08}, {"member": "6.5 per nm², or 1 for each (1×1) cell of the unreconstructed face", "note": "Bonds cut: 3 Ge–Si. It had 1 of its 1 ligand already.", "r²SCAN+rVV10": 5.37, "RPBE": 3.48, "rev-vdW-DF2": 4.65, "HSE06": 4.85}], "agreement": {"margin": 0.03, "all methods": {"on_each_member's_sign": {"agree": 2, "disagree": 0}, "on_each_pair's_order": {"agree": 1, "disagree": 0}}, "RPBE against r²SCAN+rVV10": {"on_each_member's_sign": {"agree": 2, "disagree": 0}, "on_each_pair's_order": {"agree": 1, "disagree": 0}, "mean_difference": -1.73, "mean_absolute_difference_as_percent_of_the_mean_size": 32.0, "mean_absolute_difference_in_changes_between_members_as_percent_of_their_mean_size": 400.0}, "rev-vdW-DF2 against r²SCAN+rVV10": {"on_each_member's_sign": {"agree": 2, "disagree": 0}, "on_each_pair's_order": {"agree": 1, "disagree": 0}, "mean_difference": -0.7, "mean_absolute_difference_as_percent_of_the_mean_size": 12.9, "mean_absolute_difference_in_changes_between_members_as_percent_of_their_mean_size": 50.0}, "HSE06 against r²SCAN+rVV10": {"on_each_member's_sign": {"agree": 2, "disagree": 0}, "on_each_pair's_order": {"agree": 1, "disagree": 0}, "mean_difference": -0.445, "mean_absolute_difference_as_percent_of_the_mean_size": 8.2, "mean_absolute_difference_in_changes_between_members_as_percent_of_their_mean_size": 187.5}}}]}